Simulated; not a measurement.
{"formula": "Na2Co(SeO4)2·2H2O", "space_group": "P-1", "property": "lattice thermal conductivity", "of": {"temperature_K": 300}, "method": {"name": "the phonons' Boltzmann equation with three-phonon, four-phonon and isotope scattering but none by spins, and wave-like tunnelling between branches, on forces from r²SCAN+U", "program": "The DFT code, and phono3py 4.13, with our own scripts for the force constants, the four-phonon rates and the isotopes' scattering", "known_error": "In our test of r²SCAN near 300 K on 44 crystals that are bonded in three dimensions, it lay typically 13% above single crystals' measured values and 50% above polycrystals', and one in ten was off by a factor of 2. None of those was a metal or a magnet, or held hydrogen. Our first tests had four-phonon rates from the quartic constants alone. With this record's method, on r²SCAN's or r²SCAN+rVV10's forces from the DFT code, 68 crystals' conductivities near 300 K lay a median of 12% above their measured values, and missed them by a factor of 1.3 on average. Most of those have no molecular ion."}, "notes": ["The conductivity is a mean over directions, for the perfect lattice as it is at 0 K, whether or not that survives to this temperature.", "The force constants were fitted to the forces in 70 randomly displaced supercells, with Born charges found by perturbation theory with PBEsol+U, on the crystal as relaxed in that, with a U of 3.32 eV on Co.", "The forces are those of the antiferromagnetic state that was calculated, at 0 K. Heat that the spins carry is left out, and so is their scattering of phonons. That scattering would lower the lattice's part, above all where the spins are disordered. In our test at 300 K, MnF₂, MnO and MnTe, and NiO and Fe₂O₃ with a U, came out at 0.7 to 1.4 times their measured conductivities, but Cr₂O₃ at 3.4 times.", "The strongest bonds set the cubic forces' share, which says little of a loosely held atom.", "The carriers' medians are weighted by the heat that each mode carries, and that of the free path needn't be the product of the other two. These medians follow whichever modes still carry the heat, so more scattering can raise them.", "Branches are counted from the lowest at each wavevector.", "The phonons' mesh has 343 wavevectors, and a listed mode's share of the heat is that of all its equivalent wavevectors together. The modes nearest Γ also stand for the longer waves that the mesh misses, so their shares, and those of the lowest frequencies, depend on the mesh. The four-phonon rates are sampled at random, so the lifetime and share of a mode that is scattered mostly that way can be far off.", "Tunnelling between branches is in the conductivity, and is left out of the shares of the heat and of the medians.", "Hydrogen's zero-point motion is large, and its effect on the force constants is left out. In our test, r²SCAN gave LiH 1.5 times its measured conductivity, and NaH 3 times a pressed pellet's.", "An element's sites are numbered in the order in which the structure lists them.", "The heat capacity and the diffusivity too are the vibrations' alone.", "Wavevectors q are in the reciprocal axes of the conventional cell.", "The remaining notes are on the crystal's structure and ground state.", "In our tests on oxides, the gap in r²SCAN with a U missed measured ones by 0.5 eV on average, and was about as often too wide as too narrow.", "r²SCAN+U can choose the wrong magnetic order, or give one to a crystal that really has none."], "values": {"conductivity_W_per_m_K": 1.9, "conductivity_by_axis_W_per_m_K": {"a": 2.4, "b": 1.9, "c": 1.3}, "principal_conductivities_W_per_m_K": [1.3, 2.0, 2.4], "isotopically_pure_conductivity_W_per_m_K": 1.9, "conductivity_in_100_nm_grains_W_per_m_K": 1.7, "conductivity_by_axis_within_one_100_nm_grain_W_per_m_K": {"a": 2.1, "b": 1.7, "c": 1.2}, "frequency_below_which_heat_is_carried_in_100_nm_grains_cm-1": {"50%": 62, "90%": 179}, "percent_of_heat_by_the_lowest_three_branches_in_100_nm_grains": 73, "lattice_thermal_diffusivity_mm2_per_s": 0.76, "isochoric_heat_capacity_MJ_per_m3_K": 2.49, "heat_carriers": {"median_free_path_nm": 9.9, "median_speed_km_per_s": 2.5, "median_lifetime_ps": 3.6, "percent_of_heat_capacity_that_carries_half_the_heat": 1.3}, "frequency_below_which_heat_is_carried_cm-1": {"50%": 58, "90%": 161}, "percent_of_heat_by_frequency_cm-1": {"0 to 50": 39, "50 to 100": 42, "100 to 150": 8, "150 to 200": 3, "200 to 250": 2, "250 to 300": 1, "over 300": 4}, "percent_of_heat_by_branch": {"1": 29, "2": 26, "3": 22, "4": 3, "5": 2, "6": 1, "7 to 57": 17}, "modes_that_carry_the_most_heat": [{"branch": 3, "at": "q = (1/7, 0, −1/7)", "equivalent_wavevectors": 2, "frequency_cm-1": 48, "speed_km_per_s": 4.9, "lifetime_ps": 7.1, "percent_of_heat": 2.4}, {"branch": 1, "at": "q = (1/7, −1/7, 0)", "equivalent_wavevectors": 2, "frequency_cm-1": 24, "speed_km_per_s": 2.9, "lifetime_ps": 19, "percent_of_heat": 2.4}, {"branch": 2, "at": "q = (1/7, −1/7, 0)", "equivalent_wavevectors": 2, "frequency_cm-1": 28, "speed_km_per_s": 2.7, "lifetime_ps": 19, "percent_of_heat": 2.1}, {"branch": 3, "at": "q = (1/7, 0, 0)", "equivalent_wavevectors": 2, "frequency_cm-1": 47, "speed_km_per_s": 4.9, "lifetime_ps": 5.2, "percent_of_heat": 1.9}, {"branch": 3, "at": "q = (1/7, −1/7, 0)", "equivalent_wavevectors": 2, "frequency_cm-1": 55, "speed_km_per_s": 5.0, "lifetime_ps": 4.9, "percent_of_heat": 1.9}, {"branch": 1, "at": "q = (0, 0, 1/7)", "equivalent_wavevectors": 2, "frequency_cm-1": 19, "speed_km_per_s": 2.5, "lifetime_ps": 24, "percent_of_heat": 1.8}, {"branch": 3, "at": "q = (0, 0, 1/7)", "equivalent_wavevectors": 2, "frequency_cm-1": 35, "speed_km_per_s": 4.8, "lifetime_ps": 6.0, "percent_of_heat": 1.6}, {"branch": 3, "at": "q = (1/7, −1/7, 1/7)", "equivalent_wavevectors": 2, "frequency_cm-1": 57, "speed_km_per_s": 4.6, "lifetime_ps": 5.8, "percent_of_heat": 1.6}], "heat_capacity_weighted_anharmonic_linewidth_percent_of_frequency": 3.9, "that_linewidth_without_four_phonon_scattering_percent": 2.5, "cubic_forces_at_classical_thermal_displacements_percent_of_harmonic": 18, "four_phonon_percent_of_heat_carrying_phonons_scattering": 22, "tunnelling_percent_of_conductivity": 20}, "structure": {"cell": {"a": 5.526, "b": 5.939, "c": 7.172, "alpha": 108.56, "beta": 98.63, "gamma": 107.51}, "sites": [["Na", "2i", 0.3442, 0.7186, 0.2504], ["Co", "1a", 0, 0, 0], ["H", "2i", 0.0807, 0.1554, 0.7012], ["H", "2i", 0.14, 0.1218, 0.3905], ["Se", "2i", 0.3289, 0.6663, 0.7601], ["O", "2i", 0.0695, 0.9584, 0.2721], ["O", "2i", 0.0787, 0.6626, 0.8647], ["O", "2i", 0.2843, 0.3656, 0.6281], ["O", "2i", 0.3509, 0.8314, 0.6167], ["O", "2i", 0.4023, 0.228, 0.0489]], "relaxed_in": "r²SCAN+U (U = 2.3 eV on Co)", "starting_structure": "a measured one from the Crystallography Open Database"}, "ground_state": {"method": "r²SCAN+U", "program": "dft", "energy_above_hull_meV_per_atom": 0, "magnetic_order": "antiferromagnetic"}, "notes_on_the_results": {"notes": ["The isotopes' scattering is by Tamura's formula, with each atom's density of modes from our own sum over 17,543 wavevectors, in place of phono3py's widths.", "The four-phonon rates are our own sum of the golden rule. Beside the quartic constants, their amplitude has the cubic ones in second order, which cancel much of the quartic term where stiff bonds swing. Here four-phonon scattering still gives much of the mean linewidth. Small errors in the fitted constants can spoil that cancellation, so the linewidth may be too high, and the conductivity too low.", "Resonances, which the three-phonon rates already count, are subtracted from the four-phonon ones, and a rate that then falls below zero is set to zero.", "The direction of the lowest principal value lies 12° from c.", "The conductivity would be 26% higher without four-phonon scattering, and 1% higher in the relaxation-time approximation.", "Our own correction for the longest sound waves, which phono3py's mesh samples poorly, gives 12% of the conductivity.", "The grains' walls are taken to scatter every phonon. The conductivity in grains includes 0.38 W/(m K) of tunnelling, which was calculated again with the walls' scattering added to the modes' widths. The values by axis within one grain include tunnelling.", "Tunnelling isn't calculated again for the mean values without four-phonon scattering and with one isotope of each element, but is held at 0.38 W/(m K).", "By the fitted force constants, the lowest optical mode at Γ is 82 cm⁻¹, with 47% of its kinetic energy on O (18% on O3 and 11% on O4), 41% on Se and 12% on Na; and the lowest mode of the waves that double the cell, at q = (0, 1/2, 1/2), is 43 cm⁻¹, moving the atoms mostly along a, with 39% of its kinetic energy on O (21% on O5 and 12% on O2), 37% on Se and 19% on Co. A mode can be low because its atoms are heavy, so these shares needn't show which atom is held most loosely.", "A separate calculation of its harmonic spectrum, by frozen waves, found no imaginary mode at its own wavevectors."]}, "run_times": {"this_property": ["Drawing of randomly displaced supercells: 7 s on 4 vCPUs (AMD EPYC).", "r²SCAN+U single point, 74 runs (spin-polarised): from 24 s (114 atoms, 2 k-points) to 4.3 min (190 atoms, 6 k-points) on 16 vCPUs (AMD EPYC), summing to 91 min.", "PBEsol+U single point, 3 runs (38 atoms, spin-polarised): from 11 s (24 k-points) to 47 s (112 k-points) on 16 vCPUs (AMD EPYC), summing to 69 s.", "PBEsol+U search for the lowest filling of the orbitals (38 atoms, 8 k-points, spin-polarised, light settings): 99 s on 4 vCPUs (AMD EPYC).", "PBEsol+U relaxation (38 atoms, 24 k-points, spin-polarised, 7 steps): 54 s on 16 vCPUs (AMD EPYC).", "PBEsol+U single point with band energies, 2 runs (38 atoms, 112 k-points, spin-polarised): 45 s (bands at 29 k-points) and 60 s (bands at 117 k-points) on 16 vCPUs (AMD EPYC).", "PBEsol+U DFPT permittivity and Born charges with their ground state (38 atoms, 48 k-points, further k-points of its own for the field's response, spin-polarised): 7.5 min on 16 vCPUs (AMD EPYC).", "phono3py and our own script, phonon Boltzmann transport with three-phonon scattering and randomly sampled four-phonon processes, after a fit of force constants to given forces (19 atoms, 343 three-phonon q-points): 33 min on 16 vCPUs (AMD EPYC).", "Together these used 36 vCPU-hours."]}}